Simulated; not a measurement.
{"formula": "BeHI", "space_group": "Cmc2_1", "property": "electric field gradients and quadrupole couplings", "method": {"name": "r²SCAN+rVV10", "program": "dft", "known_error": "In our tests on 74 crystals, 83 quadrupole couplings of various elements lay typically 10% from the measured ones, and within 25% four times in five, though small ones can be far off."}, "notes": ["The gradients are for atoms at rest. Vzz is the tensor's principal value of largest size. A coupling is the size of eQVzz/h, for the isotope's tabulated quadrupole moment Q (Stone, IAEA, INDC(NDS)-0833, 2021).", "Spin–orbit coupling is left out, which can move the gradients at and beside I. In our tests it moved some heavy elements' by next to nothing, and Bi's in Bi₂Se₃ by over half.", "Our tests had no ²H.", "The remaining notes are on the crystal's structure and ground state.", "The gap in r²SCAN+rVV10 is typically 20 to 30% too narrow, by our tests."], "structure": {"cell": {"a": 3.854, "b": 14.629, "c": 4.241}, "sites": [["Be", "4a", 0, 0.0489, 0], ["H", "4a", 0, 0.0352, 0.3334], ["I", "4a", 0, 0.3576, 0.3825]], "relaxed_in": "r²SCAN+rVV10", "starting_structure": "a guess, made by putting other elements into another crystal's structure, and relaxing or resizing it with learned potentials"}, "values": {"sites": {"Be": {"Vzz_1e21_V_per_m2": -0.34, "asymmetry": 0.72, "isotope": "9Be", "quadrupole_coupling_size_MHz": 0.437, "highest_NQR_line_MHz": 0.236}, "H": {"Vzz_1e21_V_per_m2": 1.54, "asymmetry": 0.29, "isotope": "2H", "quadrupole_coupling_size_MHz": 0.107, "highest_NQR_line_MHz": 0.088}, "I": {"Vzz_1e21_V_per_m2": -35.6, "asymmetry": 0.74, "Vzz_axis": "at 88° to its shortest bond (to Be)", "isotope": "127I", "quadrupole_coupling_size_MHz": 592, "highest_NQR_line_MHz": 163}}}, "ground_state": {"method": "r²SCAN+rVV10", "program": "dft", "energy_above_hull_meV_per_atom": 0, "magnetic_order": "none"}, "notes_on_the_results": {"notes": ["By Löwdin's projections, I's p orbital along the axis of Vzz holds 1.89 electrons, and the two across it 1.59 each on average. These counts move charge from anions to cations, so they compare only between sites with like neighbours, and to about 0.03 electron. In our tests such counts followed large changes of a gradient, but not always those of about 10%."]}, "run_times": {"this_property": ["r²SCAN+rVV10 single point with electric field gradients (6 atoms, 336 k-points): 19 s on 4 vCPUs (Intel Xeon).", "r²SCAN+rVV10 single point (6 atoms, 336 k-points): 29 s on 4 vCPUs (Intel Xeon).", "Together these used 3.2 vCPU-minutes."]}}